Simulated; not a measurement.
{"material": "P6/mmm VB₂(10-12) on Fd-3m ScNi₂(100)", "family": "joints between two conductors", "design": {"substrate": "ScNi2", "film": "VB2", "fit": 1}, "method": "One abrupt interface between two stoichiometric slabs in vacuum, at 0 K, with the film strained to the substrate. Indices are on the axes of each space group's standard setting. Each crystal was relaxed beforehand in r²SCAN+rVV10 in VASP. The learned potential PET-MAD ranked its faces and endings, and with D3 chose the arrangement, and but for magnetic metals and some other magnets set the film's thinning and inner displacements and each slab's far face, which DFT holds as they are. r²SCAN+rVV10 in our DFT code (PAW, 480 eV, dipole correction) relaxed up to 6 Å on each side of the interface, and the same atoms of each slab alone, for up to three pairs of endings. The values are those of the pair with the highest work of separation less the cost of its two cuts, which is the potential's less what the bare slabs gain in DFT.", "check_against_measurements": {"summary": "The works were compared with published values for 30 pairs. The 6 pairs of solid elements, whose values rest on estimated surface energies, were 0.27 J/m² off (root mean square), but the 24 of a metal on a carbide, nitride or boride, mostly measured as liquid drops and then raised by 28% (the median by which the solid metals' calculated surface energies exceed their liquids' measured surface tensions), were 1.3 J/m² too high on average, and their differences hardly beat predicting none (1.15 against 1.26 J/m²). The work functions of 41 faces, nearly all of elements, were 0.31 eV off, and 0.11 eV too low on average. Works between other compounds, and the distance, are unchecked. About a fifth of the library was added after this comparison: most of its magnets, ordered alloys and semimetals, every crystal of over 24 atoms, and those with Pr, Nd or a noble gas.", "properties": {"work of separation": {"bar": "missed, with an error in a change of 1.18 J/m², against a bar of 0.45 and 1.44 for predicting no change", "least_change_taken_as_resolved": "1.45 J/m²"}, "contact potential": {"bar": "missed, with an error in a change of 0.41 eV, against a bar of 0.30 and 0.82 for predicting no change", "least_change_taken_as_resolved": "0.45 eV"}}}, "warnings": ["Nothing tests how far the two crystals would react in time, or whether this interface could be grown. Other faces, endings or oxygen contents can give very different values."], "caution": "Some of these results are doubtful; see the notes after them.", "substrate": {"formula": "ScNi2", "space_group": "Fd-3m", "lattice_lengths_A": [6.838, 6.838, 6.838], "face": "(100)", "cells_in_the_ending": 1, "outer_planes_before_relaxing": "Ni₂, Sc at 0.9 Å, Ni₂ at 1.7 Å, Sc at 2.6 Å", "on_the_relaxed_bare_face": "each element's outermost atom lies at a depth of 0.0 Å for Ni and 0.5 Å for Sc", "bare_work_function_eV": 4.33}, "film": {"formula": "VB2", "space_group": "P6/mmm", "lattice_lengths_A": [2.986, 2.986, 3.008], "face": "(10-12)", "cells_in_the_ending": 1, "outer_planes_before_relaxing": "B, B at 0.4 Å, V at 0.9 Å, B at 1.3 Å", "on_the_relaxed_bare_face": "each element's outermost atom lies at a depth of 0.0 Å for B and 0.8 Å for V", "note": "The lattice lengths are the unstrained crystal's, and the bare levels the strained film's.", "bare_work_function_eV": 5.08}, "fit": "5 cells of VB₂(10-12) on 4 of ScNi₂(100), with [4-2-2-3] along [001], in 93.5 Å² and 204 atoms; the film is strained by +2.4% and +2.2% in the plane and −0.5% along its normal", "values": {"work_of_separation_J_per_m2": 4.03, "shortest_distance_across_A": 1.94, "contact_potential_eV": 0.75}, "standard_errors": {"work_of_separation_J_per_m2": 0.04, "contact_potential_eV": 0.6, "shortest_distance_across_A": 0.03}, "definitions": {"work_of_separation_J_per_m2": "The energy to part the interface into two relaxed slabs, with the film still strained.", "shortest_distance_across_A": "The shortest distance between an atom of the substrate and one of the film.", "contact_potential_eV": "The film's work function less the substrate's, on the bare faces that join.", "standard_errors": "Rough allowances for tied endings, a field in a slab, charge in r²SCAN's bands or a semimetal's gap on the k-mesh. They aren't statistical, and leave out the method's own error."}, "search": ["the learned potential PET-MAD, with D3's dispersion, relaxed 128 placings of 6 pairs of endings, and has a work of separation of 4.36 J/m² for this one", "ScNi₂ ends, before relaxing and in one cell of its face, in Ni₂, Sc at 0.9 Å, Ni₂ at 1.7 Å, Sc at 2.6 Å", "VB₂ ends, before relaxing and in one cell of its face, in B, B at 0.4 Å, V at 0.9 Å, B at 1.3 Å"], "other_endings": ["in the same DFT with VB₂ ending in V, B at 0.4 Å, B at 0.9 Å, V at 1.3 Å, which ranks 0.04 J/m² behind: contact potential −0.46 eV and work of separation 4.00 J/m², with a bare work function of 3.87 eV for VB₂ and B–Ni nearest across (its joined cell's furthest atom, of Sc, moved 1.29 Å; less sure, for a rearranged joined cell)", "in the same DFT with ScNi₂ ending in Ni, Sc at 0.9 Å, Ni₂ at 1.7 Å, Sc at 2.6 Å (the cut goes through a plane of Ni₂, and leaves it partly filled, with Ni) and VB₂ ending in V, B at 0.4 Å, B at 0.9 Å, V at 1.3 Å, which ranks 0.15 J/m² behind: contact potential −0.01 eV and work of separation 4.11 J/m², with a bare work function of 3.88 eV for ScNi₂, a bare work function of 3.87 eV for VB₂ and B–Ni nearest across (its joined cell's furthest atom, of Sc, moved 2.45 Å; less sure, for a rearranged joined cell and the start of a reaction or of mixing)", "another pair of endings ties with the first, in this ranking or in the potential's alone, so its values could have come first"], "bonding": "shortest distance across 1.94 Å (B–Ni, the film's atom first); contacts within 1.17 times their covalent radii and 0.7 Å of both atoms' shortest: B–Ni 27.8 per nm² at 1.94–2.21 Å, V–Ni 7.5 per nm² at 2.37–2.72 Å, B–Sc 12.8 per nm² at 2.44–2.95 Å, V–Sc 4.3 per nm² at 2.76–3.22 Å", "structure": {"cell_A": [[4.835, 4.835, 0.0], [-9.67, 9.67, 0.0], [0.0, 0.0, 34.56]], "symbols": "Sc Ni Ni Sc Ni Ni Sc Ni Ni Sc Ni Ni Sc Ni Ni Sc Ni Ni Sc Ni Ni Sc Ni Ni Sc Ni Ni Sc Ni Ni Sc Ni Ni Sc Ni Ni Sc Ni Ni Sc Ni Ni Sc Ni Ni Sc Ni Ni Sc Ni Ni Sc Ni Ni Sc Ni Ni Sc Ni Ni Sc Ni Ni Sc Ni Ni Sc Ni Ni Sc Ni Ni Sc Ni Ni Sc Ni Ni Sc Ni Ni Sc Ni Ni V B B V B B V B B V B B V B B V B B V B B V B B V B B V B B V B B V B B V B B V B B V B B V B B V B B V B B V B B V B B V B B V B B V B B V B B V B B V B B V B B V B B V B B V B B V B B V B B V B B V B B V B B V B B V B B V B B V B B V B B", "substrate_atoms": 84, "positions_from_the_learned_potential_A": [[-2.42, 4.83, 6.51], [-4.83, 8.41, 7.31], [-4.83, 6.09, 7.31], [-2.42, 7.25, 8.23], [-1.22, 4.83, 8.94], [-3.62, 4.84, 8.94], [-4.83, 7.25, 9.87], [-2.42, 6.04, 10.68], [-2.42, 8.47, 10.68], [-4.83, 4.84, 11.54], [-3.61, 7.27, 12.36], [-1.2, 7.28, 12.38], [-2.41, 4.75, 13.34], [-4.8, 8.5, 14.08], [-4.7, 6.02, 14.11], [-2.43, 7.34, 14.85], [-0.81, 4.34, 16.81], [-3.47, 4.72, 15.91], [-4.7, 7.82, 16.92], [-2.29, 6.33, 17.12], [-2.39, 8.68, 17.53], [-2.42, 9.67, 6.51], [-4.83, 13.25, 7.31], [-4.83, 10.93, 7.31], [-2.42, 12.08, 8.23], [-1.22, 9.67, 8.94], [-3.62, 9.67, 8.94], [-4.83, 12.09, 9.87], [-2.42, 10.87, 10.68], [-7.25, 8.47, 10.68], [-4.83, 9.67, 11.54], [-3.63, 12.1, 12.36], [-6.02, 7.24, 12.39], [-2.38, 9.72, 13.22], [-4.83, 13.31, 14.04], [-4.84, 10.91, 14.02], [-7.1, 7.35, 14.88], [-1.1, 9.59, 15.6], [-3.48, 9.81, 15.63], [-4.76, 12.1, 16.53], [-1.95, 11.02, 17.1], [-7.39, 8.47, 17.36], [-7.25, 9.67, 6.51], [0.0, 3.58, 7.31], [0.0, 1.26, 7.31], [-7.25, 12.08, 8.23], [-6.05, 9.67, 8.94], [-8.46, 9.67, 8.94], [0.0, 2.42, 9.87], [-7.25, 10.87, 10.68], [2.42, 3.63, 10.68], [0.0, 0.0, 11.54], [1.17, 2.44, 12.37], [-6.06, 12.1, 12.36], [-7.25, 9.69, 13.19], [-0.17, 3.6, 14.07], [-0.06, 1.2, 14.04], [2.24, 2.33, 14.88], [-6.06, 9.75, 15.75], [-8.45, 9.69, 15.68], [-0.03, 1.5, 17.54], [-6.74, 10.62, 18.12], [2.28, 3.32, 17.09], [2.42, 4.83, 6.51], [0.0, 8.41, 7.31], [0.0, 6.09, 7.31], [2.42, 7.25, 8.23], [3.62, 4.83, 8.94], [1.21, 4.84, 8.94], [0.0, 7.25, 9.87], [2.42, 6.04, 10.68], [-2.42, 3.63, 10.68], [0.0, 4.84, 11.54], [1.19, 7.19, 12.37], [-1.25, 2.4, 12.35], [2.44, 4.88, 13.25], [0.14, 8.39, 14.08], [-0.1, 6.02, 14.11], [-2.3, 2.38, 15.27], [3.58, 4.8, 15.73], [1.23, 4.72, 15.44], [-0.16, 7.49, 16.87], [1.64, 5.58, 17.44], [-2.8, 2.9, 18.16], [-3.93, 9.33, 28.05], [-7.53, 8.2, 27.75], [-8.76, 9.36, 27.58], [-4.61, 12.12, 26.86], [-5.35, 9.91, 26.55], [-6.56, 11.12, 26.11], [-7.3, 8.92, 25.59], [-3.18, 11.59, 25.22], [-4.39, 12.79, 24.79], [-5.12, 10.6, 24.36], [-8.75, 9.39, 23.92], [-0.3, 0.91, 23.5], [-2.96, 12.25, 23.07], [-3.69, 10.07, 22.64], [-4.9, 11.27, 22.23], [-8.52, 10.08, 21.8], [-4.42, 12.72, 21.39], [4.05, 4.27, 20.97], [-3.49, 10.76, 20.52], [-7.08, 9.54, 20.0], [-5.4, 9.76, 19.54], [-4.21, 13.39, 19.36], [-4.9, 11.3, 18.83], [-6.08, 12.55, 18.52], [-1.03, 8.36, 28.05], [-4.63, 7.23, 27.75], [-5.86, 8.39, 27.58], [-1.71, 11.16, 26.86], [-2.45, 8.94, 26.55], [-3.66, 10.15, 26.11], [-4.39, 7.95, 25.59], [-5.11, 5.79, 25.22], [-6.33, 6.99, 24.79], [-2.22, 9.63, 24.36], [-5.85, 8.42, 23.92], [-7.06, 9.61, 23.5], [-4.89, 6.44, 23.06], [-0.78, 9.1, 22.63], [-2.0, 10.29, 22.21], [-5.63, 9.1, 21.79], [-6.36, 6.91, 21.38], [-7.57, 8.12, 20.95], [-0.54, 9.8, 20.49], [-4.22, 8.57, 19.95], [-2.52, 8.8, 19.59], [-6.16, 7.52, 19.36], [-2.04, 10.27, 18.89], [-3.25, 11.59, 18.45], [1.87, 7.39, 28.05], [-1.73, 6.26, 27.75], [-2.96, 7.43, 27.58], [-3.65, 5.35, 26.86], [0.45, 7.98, 26.55], [-0.76, 9.19, 26.11], [-1.49, 6.98, 25.59], [-2.21, 4.82, 25.22], [-3.42, 6.02, 24.79], [0.68, 8.67, 24.36], [-2.95, 7.46, 23.92], [-4.16, 8.64, 23.5], [-1.99, 5.49, 23.06], [-2.71, 3.32, 22.63], [-3.92, 4.51, 22.2], [-2.72, 8.13, 21.79], [-3.44, 5.95, 21.36], [-4.67, 7.16, 20.94], [-2.47, 4.04, 20.49], [-1.26, 7.62, 19.94], [0.42, 7.88, 19.52], [-3.25, 6.63, 19.3], [-3.94, 4.56, 18.65], [-5.19, 5.7, 18.33], [-0.07, 1.59, 28.05], [1.17, 5.3, 27.75], [-0.06, 6.46, 27.58], [-0.75, 4.39, 26.86], [-1.48, 2.17, 26.55], [-2.69, 3.38, 26.11], [1.41, 6.02, 25.59], [0.69, 3.85, 25.22], [-0.52, 5.05, 24.79], [-1.25, 2.86, 24.36], [-0.05, 6.49, 23.92], [-1.26, 7.67, 23.5], [0.91, 4.52, 23.06], [0.18, 2.35, 22.64], [-1.03, 3.55, 22.21], [0.2, 7.18, 21.77], [-0.54, 5.0, 21.34], [-1.75, 6.21, 20.91], [0.42, 3.05, 20.48], [1.64, 6.68, 19.99], [-1.48, 2.07, 19.58], [-0.31, 5.66, 19.29], [-0.96, 3.58, 18.73], [-2.18, 4.8, 18.33], [-6.84, 10.29, 28.05], [4.07, 4.33, 27.75], [2.85, 5.49, 27.58], [2.15, 3.42, 26.86], [-8.25, 10.88, 26.55], [0.21, 2.42, 26.11], [4.31, 5.05, 25.59], [-6.08, 12.55, 25.22], [2.38, 4.09, 24.79], [1.65, 1.9, 24.36], [2.86, 5.52, 23.92], [1.64, 6.71, 23.5], [-5.86, 13.23, 23.08], [-6.59, 11.05, 22.65], [1.87, 2.58, 22.22], [3.08, 6.22, 21.79], [2.36, 4.03, 21.39], [1.16, 5.24, 20.92], [-6.36, 11.74, 20.55], [-0.31, 0.85, 19.98], [-8.3, 10.75, 19.6], [2.62, 4.68, 19.37], [1.87, 2.6, 18.86], [0.7, 3.85, 18.29]], "relaxed_positions_A": [[-2.42, 4.83, 6.51], [-4.83, 8.41, 7.31], [-4.83, 6.09, 7.31], [-2.42, 7.25, 8.23], [-1.22, 4.83, 8.94], [-3.62, 4.84, 8.94], [-4.83, 7.25, 9.87], [-2.42, 6.04, 10.68], [-2.42, 8.47, 10.68], [-4.83, 4.84, 11.54], [-3.61, 7.27, 12.36], [-1.21, 7.26, 12.39], [-2.41, 4.75, 13.33], [-4.81, 8.53, 14.08], [-4.71, 6.0, 14.08], [-2.51, 7.33, 14.88], [-0.84, 4.32, 16.81], [-3.42, 4.7, 15.83], [-4.72, 8.07, 17.13], [-2.32, 6.32, 17.12], [-2.35, 8.69, 17.57], [-2.42, 9.67, 6.51], [-4.83, 13.25, 7.31], [-4.83, 10.93, 7.31], [-2.42, 12.08, 8.23], [-1.22, 9.67, 8.94], [-3.62, 9.67, 8.94], [-4.83, 12.09, 9.87], [-2.42, 10.87, 10.68], [-7.25, 8.47, 10.68], [-4.83, 9.67, 11.54], [-3.62, 12.11, 12.37], [-6.01, 7.24, 12.39], [-2.39, 9.71, 13.21], [-4.84, 13.31, 14.05], [-4.84, 10.92, 14.04], [-7.02, 7.35, 14.89], [-1.09, 9.59, 15.6], [-3.46, 9.81, 15.65], [-4.78, 12.08, 16.52], [-1.9, 11.03, 17.12], [-7.42, 8.46, 17.36], [-7.25, 9.67, 6.51], [0.0, 3.58, 7.31], [0.0, 1.26, 7.31], [-7.25, 12.08, 8.23], [-6.05, 9.67, 8.94], [-8.46, 9.67, 8.94], [0.0, 2.42, 9.87], [-7.25, 10.87, 10.68], [2.42, 3.63, 10.68], [0.0, 0.0, 11.54], [1.16, 2.43, 12.37], [-6.06, 12.1, 12.38], [-7.25, 9.69, 13.18], [-0.14, 3.62, 14.07], [-0.07, 1.2, 14.06], [2.2, 2.33, 14.89], [-6.1, 9.77, 15.73], [-8.47, 9.68, 15.7], [-0.04, 1.45, 17.59], [-6.72, 10.6, 18.15], [2.29, 3.31, 17.1], [2.42, 4.83, 6.51], [0.0, 8.41, 7.31], [0.0, 6.09, 7.31], [2.42, 7.25, 8.23], [3.62, 4.83, 8.94], [1.21, 4.84, 8.94], [0.0, 7.25, 9.87], [2.42, 6.04, 10.68], [-2.42, 3.63, 10.68], [0.0, 4.84, 11.54], [1.19, 7.18, 12.38], [-1.25, 2.41, 12.37], [2.43, 4.87, 13.26], [0.12, 8.39, 14.07], [-0.1, 6.03, 14.12], [-2.27, 2.37, 15.28], [3.58, 4.79, 15.75], [1.22, 4.74, 15.48], [-0.17, 7.48, 16.84], [1.6, 5.59, 17.48], [-2.79, 2.91, 18.2], [-3.93, 9.31, 28.1], [-7.54, 8.18, 27.8], [-8.76, 9.34, 27.64], [-4.62, 12.1, 26.92], [-5.35, 9.89, 26.61], [-6.56, 11.1, 26.17], [-7.3, 8.9, 25.65], [-3.18, 11.57, 25.27], [-4.39, 12.77, 24.85], [-5.12, 10.58, 24.42], [-8.75, 9.37, 23.98], [-0.3, 0.88, 23.55], [-2.97, 12.24, 23.12], [-3.68, 10.06, 22.69], [-4.9, 11.27, 22.28], [-8.5, 10.07, 21.85], [-4.41, 12.72, 21.43], [4.06, 4.27, 21.01], [-3.47, 10.77, 20.57], [-7.08, 9.55, 20.06], [-5.39, 9.76, 19.58], [-4.21, 13.38, 19.4], [-4.88, 11.3, 18.85], [-6.07, 12.55, 18.54], [-1.03, 8.34, 28.1], [-4.63, 7.21, 27.8], [-5.86, 8.37, 27.64], [-1.71, 11.14, 26.92], [-2.45, 8.92, 26.61], [-3.66, 10.13, 26.17], [-4.4, 7.93, 25.65], [-5.12, 5.77, 25.27], [-6.33, 6.97, 24.85], [-2.22, 9.61, 24.42], [-5.85, 8.4, 23.98], [-7.07, 9.59, 23.55], [-4.89, 6.43, 23.12], [-0.78, 9.1, 22.68], [-1.99, 10.29, 22.27], [-5.62, 9.1, 21.84], [-6.35, 6.91, 21.43], [-7.56, 8.12, 21.0], [-0.54, 9.81, 20.53], [-4.21, 8.57, 19.99], [-2.51, 8.81, 19.62], [-6.16, 7.52, 19.42], [-2.03, 10.29, 18.91], [-3.23, 11.58, 18.46], [1.87, 7.37, 28.1], [-1.73, 6.24, 27.8], [-2.96, 7.41, 27.64], [-3.65, 5.33, 26.92], [0.45, 7.96, 26.61], [-0.76, 9.17, 26.17], [-1.49, 6.96, 25.65], [-2.21, 4.8, 25.27], [-3.43, 6.0, 24.85], [0.68, 8.65, 24.42], [-2.95, 7.44, 23.98], [-4.16, 8.62, 23.55], [-1.98, 5.49, 23.11], [-2.71, 3.3, 22.67], [-3.92, 4.51, 22.26], [-2.71, 8.12, 21.83], [-3.43, 5.96, 21.4], [-4.65, 7.15, 20.98], [-2.47, 4.04, 20.53], [-1.25, 7.63, 19.99], [0.42, 7.88, 19.55], [-3.22, 6.63, 19.34], [-3.92, 4.58, 18.71], [-5.16, 5.75, 18.38], [-0.07, 1.57, 28.1], [1.17, 5.28, 27.8], [-0.06, 6.44, 27.64], [-0.75, 4.37, 26.92], [-1.48, 2.15, 26.61], [-2.69, 3.36, 26.17], [1.41, 6.0, 25.65], [0.69, 3.83, 25.27], [-0.52, 5.03, 24.85], [-1.26, 2.84, 24.42], [-0.05, 6.47, 23.98], [-1.26, 7.65, 23.55], [0.91, 4.51, 23.11], [0.18, 2.34, 22.69], [-1.02, 3.55, 22.26], [0.2, 7.17, 21.83], [-0.54, 4.99, 21.39], [-1.74, 6.21, 20.95], [0.43, 3.05, 20.52], [1.65, 6.67, 20.03], [-1.48, 2.07, 19.61], [-0.31, 5.65, 19.34], [-0.95, 3.58, 18.76], [-2.17, 4.81, 18.37], [-6.84, 10.27, 28.1], [4.07, 4.31, 27.8], [2.84, 5.47, 27.64], [2.15, 3.4, 26.92], [-8.25, 10.86, 26.61], [0.21, 2.4, 26.17], [4.31, 5.03, 25.65], [-6.08, 12.53, 25.27], [2.38, 4.07, 24.85], [1.65, 1.88, 24.42], [2.85, 5.5, 23.98], [1.64, 6.69, 23.55], [-5.86, 13.22, 23.13], [-6.58, 11.04, 22.7], [1.87, 2.58, 22.28], [3.09, 6.22, 21.83], [2.36, 4.02, 21.43], [1.16, 5.23, 20.96], [-6.34, 11.74, 20.59], [-0.3, 0.84, 20.03], [-8.29, 10.75, 19.64], [2.63, 4.66, 19.4], [1.86, 2.59, 18.88], [0.71, 3.85, 18.31]], "largest_force_eV_per_A": 0.067}, "notes_on_the_results": {"warnings": ["The joined cell has rearranged, moving an atom of Sc in ScNi₂ by 1.3 Å, and another search could end elsewhere."]}, "run_times": ["structure search with the learned potential PET-MAD and D3 (204 atoms): 666 s on 16 vCPUs (Intel Xeon).", "r²SCAN+rVV10 relaxation of a slab in our DFT code, 7 runs (84 to 204 atoms): 56 to 677 s each on 16 vCPUs (Intel Xeon).", "r²SCAN+rVV10 single point of a slab in our DFT code, 7 runs (84 to 204 atoms): 29 to 579 s each on 16 vCPUs (Intel Xeon)."]}